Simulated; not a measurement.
{"formula": "PbTh2N2", "space_group": "I4/mmm", "property": "magnetic ground state among collinear orders", "method": {"name": "r²SCAN", "program": "dft", "known_error": "On metals with no moment on V to Ni or in an f shell in our tests, it told rightly whether a magnet has a net moment or is an antiferromagnet in 4 of 7, gave moments to 7 of 18 that have no magnetic order, and made weak magnets' moments several times too large. Its competing phases and elements may have used any of our builds. Put on one zero, their energies agreed within 0.13 meV per atom in nine of ten, but about one magnetic run in fifty ended in another state."}, "notes": ["The moments are spins alone, and a site's is that within a sphere whose radius is about 0.4 of its atom's shortest bond.", "The values with spin–orbit coupling rest on a further run, with no atom moved and the spins started along c. All the others leave it out."], "caution": "Some of these results are doubtful; see the notes after them.", "values": {"magnetic_order": "antiferromagnetic", "kind_of_order_is_decided_in_this_method": false, "net_moment_μB_per_formula_unit": 0.0, "site_moments_μB": {"Pb": [0.21, -0.21]}, "with_spin_orbit": {"sizes_of_spin_moments_μB": {"Pb": 0.0}}, "without_it_on_the_same_k_points": {"sizes_of_spin_moments_μB": {"Pb": 0.19}}, "list_of_orders": [{"order": "the ground state's order (spins opposed in all of the Pb–Pb pairs at 4.04 Å)", "energy_meV_per_magnetic_atom": -1.2}, {"order": "no moments", "energy_meV_per_magnetic_atom": 0}]}, "structure": {"cell": {"a": 4.036, "c": 14.776}, "sites": [["Pb", "2a", 0, 0, 0], ["Th", "4e", 0, 0, 0.3285], ["N", "4d", 0, 0.5, 0.25]], "relaxed_in": "r²SCAN", "starting_structure": "a calculated one from the Alexandria database"}, "ground_state": {"method": "r²SCAN", "program": "dft", "energy_above_hull_meV_per_atom": 0}, "notes_on_the_results": {"notes": ["By their coarse meshes of k-points, the list's energies can be several meV off.", "The magnetic order is undecided, since the lowest states are too close to rank with confidence. The values are for one of them. Spins are opposed in all of the Pb–Pb pairs at 4.04 Å and in none at 5.71 Å. The spins form alternating (110) layers, 2.9 Å apart. Only some starts reach its moments, and DFT often gives such a metal moments that the real one lacks, so this one's may not be real.", "This is the lowest state found from six collinear starts. The list's distances and energies, per Pb, are from rougher runs with fewer k-points, on the structure relaxed from parallel spins. With the two compared states relaxed and with the full k-points, this state lies 2.3 meV per Pb below the state without moments.", "Spin–orbit coupling takes the ground state's density of states at the Fermi level from 0.32 to 0.26 per eV per atom.", "The moments vanish in a run with spin–orbit coupling, so the magnetic order that is given may exist only without it."]}}